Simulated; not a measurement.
{"formula": "CaBiO3", "space_group": "P2_1/c", "property": "Seebeck coefficient against doping and temperature", "of": {"carriers": "electrons"}, "method": {"name": "Boltzmann equation at a constant relaxation time, on r²SCAN's bands with spin–orbit coupling", "program": "The DFT code and BoltzTraP2 26.3.1", "known_error": "In our tests on 18 doped crystals with gaps under 1 eV in r²SCAN, it missed 76 measured coefficients by 24 μV/K in the median, and nine in ten by under 100. Our checks add no k-points between the lines that a note describes, so a value can occasionally be off by several times what they show, above all where many bands cross near an edge, as in a supercell."}, "notes": ["Each mass is that of one parabolic band with as many electrons and the same conductivity or Seebeck coefficient. Those are of the electrons alone, and count the undoped crystal's own among them.", "The values without an axis are for grains of all orientations side by side. In so low a symmetry the axes are the conductivity's principal ones, which are found anew at each doping and temperature.", "While one sign of carrier conducts, the coefficient depends on how the relaxation time changes with energy, and not on its length. The second set of values has scattering in proportion to the density of states, which in doped crystals missed measurements by more, nearly always falling short, and sometimes had the wrong sign.", "Doping only moves the Fermi level in the static crystal's bands, which is crude at 10²¹ per cm³. Phonon drag and polarons are left out, and whether the crystal can be so doped or so heated isn't calculated.", "The remaining notes are on the crystal's structure and ground state.", "With spin–orbit coupling a gap in r²SCAN is usually too narrow, so it needn't be nearer the real one than the gap without."], "caution": "Some of these results are doubtful; see the notes after them.", "values": {"net_doping_per_cm3": [1e+18, 1e+19, 1e+20, 1e+21], "seebeck_coefficient_microvolt_per_K": {"300 K": [-447, -255, -111, -49], "600 K": [-575, -380, -207, -92], "900 K": [-442, -456, -274, -125]}, "seebeck_coefficient_with_scattering_by_density_of_states_microvolt_per_K": {"300 K": [-385, -194, -47, -18], "600 K": [-482, -286, -112, -33], "900 K": [-479, -352, -169, -52]}, "seebeck_coefficient_by_axis_microvolt_per_K": {"best conducting": {"300 K": [-444, -252, -112, -51], "600 K": [-577, -383, -212, -93], "900 K": [-365, -462, -279, -125]}, "second": {"300 K": [-452, -260, -113, -50], "600 K": [-578, -383, -209, -93], "900 K": [-477, -457, -276, -126]}, "third": {"300 K": [-443, -252, -106, -43], "600 K": [-561, -366, -190, -86], "900 K": [-565, -441, -256, -121]}}, "conductivity_over_relaxation_time_1e18_per_ohm_m_s": {"300 K": [0.042, 0.42, 3.8, 32], "600 K": [0.038, 0.38, 3.6, 31], "900 K": [0.056, 0.35, 3.4, 30]}, "conductivity_over_relaxation_time_by_axis_1e18_per_ohm_m_s": {"best conducting": {"300 K": [0.054, 0.53, 4.8, 45], "600 K": [0.049, 0.48, 4.7, 43], "900 K": [0.072, 0.46, 4.4, 40]}, "second": {"300 K": [0.048, 0.48, 4.6, 39], "600 K": [0.045, 0.45, 4.4, 38], "900 K": [0.071, 0.42, 4.1, 36]}, "third": {"300 K": [0.024, 0.23, 2.1, 12], "600 K": [0.02, 0.2, 1.8, 13], "900 K": [0.024, 0.17, 1.6, 12]}}, "undoped_seebeck_coefficient_microvolt_per_K": {"600 K": -224, "900 K": -185}, "undoped_seebeck_coefficient_with_scattering_by_density_of_states_microvolt_per_K": {"600 K": -680, "900 K": -439}, "undoped_seebeck_coefficient_by_axis_microvolt_per_K": {"best conducting": {"600 K": -26, "900 K": -44}, "second": {"600 K": -283, "900 K": -253}, "third": {"600 K": -802, "900 K": -517}}, "undoped_conductivity_over_relaxation_time_1e18_per_ohm_m_s": {"600 K": 0.0011, "900 K": 0.039}, "undoped_conductivity_over_relaxation_time_by_axis_1e18_per_ohm_m_s": {"best conducting": {"600 K": 0.0016, "900 K": 0.056}, "second": {"600 K": 0.0014, "900 K": 0.048}, "third": {"600 K": 0.0004, "900 K": 0.014}}, "undoped_carriers_of_each_sign_per_cm3": {"600 K": 1.9e+16, "900 K": 7.4e+17}, "fermi_level_above_the_conduction_band_bottom_eV": {"300 K": [-0.07, 0.0, 0.1, 0.31], "600 K": [-0.2, -0.08, 0.06, 0.3], "900 K": [-0.34, -0.19, 0.01, 0.27]}, "conductivity_mass_in_electron_masses": {"300 K": [0.67, 0.68, 0.74, 0.87], "600 K": [0.74, 0.75, 0.78, 0.9], "900 K": [0.81, 0.81, 0.83, 0.95]}, "seebeck_mass_in_electron_masses": {"300 K": [0.69, 0.71, 0.88, 1.7], "600 K": [0.94, 0.96, 1.1, 1.6], "900 K": [1.2, 1.2, 1.3, 1.6]}, "highest_power_factor_over_relaxation_time_1e10_W_per_m_K2_s": {"300 K": 7.9, "600 K": 26, "900 K": 46}, "doping_at_that_power_factor_per_cm3": {"300 K": 9e+20, "600 K": 9e+20, "900 K": 9e+20}, "seebeck_coefficient_at_that_power_factor_microvolt_per_K": {"300 K": -53, "600 K": -95, "900 K": -129}, "with_a_coefficient_of_at_least_100_microvolt_per_K": {"highest_power_factor_over_relaxation_time_1e10_W_per_m_K2_s": {"300 K": 5.2, "600 K": 26}, "doping_at_that_power_factor_per_cm3": {"300 K": 1e+20, "600 K": 8e+20}, "seebeck_coefficient_at_that_power_factor_microvolt_per_K": {"300 K": -101, "600 K": -100}}, "gap_of_these_bands_eV": 0.93}, "structure": {"cell": {"a": 5.744, "b": 6.015, "c": 10.08, "beta": 124.4}, "sites": [["Ca", "4e", 0.2279, 0.0565, 0.7443], ["Bi", "2a", 0, 0, 0], ["Bi", "2d", 0.5, 0, 0.5], ["O", "4e", 0.1396, 0.1805, 0.4396], ["O", "4e", 0.2457, 0.7087, 0.4212], ["O", "4e", 0.397, 0.0693, 0.265]], "relaxed_in": "r²SCAN", "starting_structure": "a calculated one from the Materials Project"}, "ground_state": {"method": "r²SCAN", "program": "dft", "energy_above_hull_meV_per_atom": 20, "magnetic_order": "none"}, "notes_on_the_results": {"notes": ["The undoped crystal's own electrons and holes change the coefficient by 10 μV/K or more up to 10¹⁸ per cm³ at 900 K, and the second set's often at heavier doping and lower temperature too. Those values hang on the gap, and on giving electrons and holes the same relaxation time. r²SCAN usually makes a gap too narrow. HSE06 gives these bands a gap of 1.44 eV.", "The bands have a gap of 0.93 eV, against a gap of 1.03 eV without spin–orbit coupling.", "Within 0.3 eV of their bottom, the conduction bands have minima at the zone-boundary point k = (0.5, 0, 0) (one valley), at the zone-boundary point k = (0.5, 0, 0) (one valley, 0.13 eV higher) and at the zone-boundary point k = (0, 0.5, 0.5) (one valley, 0.23 eV higher). Here k is in the reciprocal axes of the conventional cell. Valleys with a barrier of under 15 meV between them count as one. Where two bands cross, the interpolation can make the crossing look like a valley.", "The sums count the calculated bands' states within 1.2 eV of the band edges, with BoltzTraP2's limit on the Fermi function's argument (fd._FD_XMAX) set to 60. For the second set, our script finds the mean squared velocity at each energy in bins of 0.005 meV, on up to eight randomly shifted k-meshes.", "BoltzTraP2 interpolated the bands from 1,722 k-points that symmetry leaves distinct, and misses further points near the edges by about 1 meV. The crystal's lattice planes lie up to 8.3 Å apart, so each k-point near a band edge was put on a line of 16 across the zone, at right angles to those planes. As a check, the sums were repeated with lines of half as many, and with a Fourier series that is smoother from one line to the next, each time with other random shifts. That changes the given tables of Seebeck coefficients and conductivities by 3% or less, with a coefficient's size taken as at least 86 μV/K and at most 500.", "The undoped values hang on the gap, and the coefficient above all on the assumption that electrons and holes have the same relaxation time. At 600 K they hold only for a perfect crystal, since a real one's defects can outnumber so few carriers. At 300 K so few carriers cross the gap that they aren't given.", "The highest power factor is sought among the dopings of 10¹⁷ to 10²¹ per cm³ that give the coefficient the carriers' own sign, and leave the Fermi level within 0.5 eV of the gap. At 300 and 600 K its coefficient is under 100 μV/K in size, so the carriers' own conduction of heat would leave a poor thermoelectric.", "The remaining notes are on the crystal's structure and ground state.", "The crystal lies 20 meV per atom above another structure of this formula, one from OQMD in space group R3.", "At its size, the gap in r²SCAN is typically 20 to 40% too narrow, by our tests, and can be under half the real one."]}, "run_times": {"this_property": ["r²SCAN+SOC single point with band energies, 9 runs (20 atoms, 36 k-points): from 33 s (bands at 45 k-points) to 2.2 min (bands at 227 k-points) on 16 vCPUs, summing to 14 min.", "BoltzTraP2, band interpolation and Boltzmann transport, 3 runs (20 atoms, 4 bands): from 12 s (870 irreducible k-points) to 24 s (1,722 irreducible k-points) on 4 vCPUs (AMD EPYC), summing to 54 s.", "BoltzTraP2, band interpolation and search for valleys (20 atoms, 4 bands, 367 irreducible k-points): 4 s on 4 vCPUs (AMD EPYC).", "Together these used 3.9 vCPU-hours."]}}